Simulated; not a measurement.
{"formula": "V6CrSi", "space_group": "Pm-3", "property": "optical response and colour of a metal", "method": {"name": "r²SCAN", "program": "dft", "known_error": "In our tests on 21 metals, its reflectance near 633 nm missed the measured one by 4 percentage points in the median, but by 19 to 28 in copper, TiN and AuAl₂, and in an earlier test by 38 in VN."}, "notes": ["The spectrum is that of independent particles, without local fields or spin–orbit coupling. The free electrons' damping isn't calculated, but taken as 0.1 eV. The transitions between bands are smeared by 0.1 eV, and their lifetimes, which would smooth peaks and dips, are left out.", "A reflectance is a flat surface's at normal incidence, and the colour is that of its mirror reflection in daylight. They and ε are means over polarisations. The film is free-standing and has that mean ε, and the sunlight is AM1.5G. The sphere is far smaller than the wavelength, and a value for a range is a mean over photon energy.", "These are the figures of the magnetic order that is given, and can change much with that order. The plasma energy and colour can be far off if the moments are false.", "The lowest plasmon is taken as the first energy at which ε₁ rises through zero with an ε₂ under 2, or under 5 if that zero is sharp. The strongest peak of energy loss can lie far higher. Over 8 eV ε₁ often grazes zero, so the plasmon can be many eV wide, and another zero could have counted. Its energy hasn't been tested against measurement.", "The remaining notes are on the crystal's structure and ground state.", "r²SCAN puts the magnetic metals Cr, Fe and Co too low in energy beside many of their compounds, so one that has been made can seem unstable, most of all where that element is among its competing phases.", "r²SCAN can give a metal moments that are too large, or that the real one lacks, and can choose the wrong order."], "structure": {"cell": {"a": 4.692}, "sites": [["V", "6f", 0.2471, 0, 0.5], ["Cr", "1a", 0, 0, 0], ["Si", "1b", 0.5, 0.5, 0.5]], "relaxed_in": "r²SCAN", "starting_structure": "a calculated one from the Alexandria database"}, "values": {"unscreened_plasma_energy_of_free_electrons_eV": 2.35, "lowest_plasmon_eV": 21.44, "interband_onset_eV": null, "reflectance_percent": {"450 nm": 57, "550 nm": 63, "633 nm": 62, "650 nm": 63}, "permittivity_at_633_nm": {"ε1": -3.8, "ε2": 30}, "interband_ε2": {"0.5 eV": 123, "0.75 eV": 94, "1 eV": 77, "1.25 eV": 52, "1.5 eV": 46, "2 eV": 30, "3 eV": 21, "5 eV": 11}, "plasmonic_quality_−ε1/ε2_at_633_nm": 0.13, "colour_CIELAB": {"L*": 83, "a*": -2, "b*": 4, "C*": 5}, "sunlight_absorbed_by_an_opaque_piece_percent": 34, "daylight_through_a_10_nm_film_percent": 14, "absorption_of_a_small_sphere_in_water_um2_per_um3": {"400 to 700 nm": 11, "700 to 1350 nm": 2.9}, "mean_interband_ε2_from_800_to_2500_nm": 76}, "ground_state": {"method": "r²SCAN", "program": "dft", "energy_above_hull_meV_per_atom": 24, "magnetic_order": "ferrimagnetic"}, "notes_on_the_results": {"notes": ["The mean ε₁ first rises through zero at 0.12 eV, but with an ε₂ of 309 that is too damped to count as a plasmon. The lowest zero that is sharp, or has little loss, is the plasmon at 21.44 eV.", "The mean ε₂ of the transitions between bands is already over 1 at 0.3 eV, the lowest energy that is looked at, so no onset is given. A clear window, in which it stays under 1 just above the plasmon, is looked for only where the plasmon lies under 5 eV.", "The absorption of a small sphere of it in water has no strong, clear peak between 0.5 and 5 eV, but rises to 43 μm² per μm³ by 5 eV. The sphere's plasmon needs ε₁ near −3.5 and a small ε₂."]}, "run_times": {"this_property": ["r²SCAN single point with independent-particle optics (8 atoms, 864 k-points, 69 empty bands, k·p interpolation between the k-points, spin-polarised): 22 min on 4 vCPUs (AMD EPYC)."]}}